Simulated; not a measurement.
{"formula": "VRu6Si5", "space_group": "Cmmm", "property": "plasma frequency and Fermi velocity", "method": {"name": "r²SCAN", "program": "The DFT code and BoltzTraP2 26.3.1", "known_error": "In our tests on 28 metals, its plasma frequencies missed the measured ones by 13% in the median and were mostly too high, most of all in the magnets Fe and FeSn, at 1.7 and 2.6 times the measured."}, "notes": ["BoltzTraP2 interpolated the bands from 1505 irreducible k-points. The sums over the Fermi surface are at 300 K, without spin–orbit coupling. The plasma frequency is Drude's, unscreened. All electrons are taken to have one mean free path λ, which isn't calculated. Correlations that make electrons heavier are left out.", "These are the figures of the magnetic order that is given, and can change much with that order.", "The remaining notes are on the crystal's structure and ground state.", "r²SCAN can give a metal moments that are too large, or that the real one lacks, and can choose the wrong order."], "caution": "The crystal's structure or ground state is in some doubt; see the notes after the results.", "values": {"plasma_frequency_eV": 2.41, "rms_fermi_velocity_1e5_m_per_s": 5.17, "resistivity_times_mean_free_path_1e-16_ohm_m2": 47.0, "lowest_plasma_frequency_eV": 1.65, "highest_plasma_frequency_eV": 2.88, "resistivity_times_mean_free_path_along_best_axis_1e-16_ohm_m2": 36.5, "resistivity_times_mean_free_path_along_worst_axis_1e-16_ohm_m2": 82.5}, "structure": {"cell": {"a": 4.128, "b": 12.449, "c": 5.848}, "sites": [["V", "2a", 0, 0, 0], ["Ru", "4l", 0, 0.5, 0.2573], ["Ru", "8n", 0, 0.169, 0.253], ["Si", "2d", 0, 0, 0.5], ["Si", "4i", 0, 0.3369, 0], ["Si", "4j", 0, 0.333, 0.5]], "relaxed_in": "r²SCAN", "starting_structure": "a calculated one from the Alexandria database"}, "ground_state": {"method": "r²SCAN", "program": "dft", "energy_above_hull_meV_per_atom": 22, "magnetic_order": "antiferromagnetic"}, "notes_on_the_results": {"notes": ["The plasma frequency is 2.88 eV along a, 2.53 along b and 1.65 along c, with a root mean square of 2.41. On their own k-mesh, these sums have 0.10 states per eV and atom at the Fermi level.", "The resistivity times λ is 36.5 × 10⁻¹⁶ Ω m² along a, 41.2 along b and 82.5 along c, with a harmonic mean of 47.0.", "The remaining notes are on the crystal's structure and ground state.", "In its magnetic order, a distortion shifts atoms by up to 0.01 Å, which is averaged out in the structure that is given."]}, "run_times": {"this_property": ["r²SCAN single point with band energies, 11 runs (24 atoms, 288 k-points, spin-polarised): from 84 s (bands at 77 k-points) to 2.4 min (bands at 376 k-points) on 16 vCPUs (AMD EPYC), summing to 21 min.", "BoltzTraP2, band interpolation and Boltzmann transport, 4 runs (24 atoms, 12 bands): from 6 s (77 irreducible k-points) to 19 s (1,505 irreducible k-points) on 4 vCPUs (AMD EPYC), summing to 43 s.", "Together these used 5.7 vCPU-hours."]}}